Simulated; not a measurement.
{"formula": "AgAl3As2Se2", "space_group": "P-4m2", "property": "point defect", "of": {"defect": "F on Se's site"}, "method": {"name": "HSE06 supercell at one k-point, with the atoms held where r²SCAN left them after a search in PBEsol, and corrected for its size", "program": "VASP 6.6.1, with our DFT code for the band gap and the permittivities, and pydefect 0.10.1 for the correction", "known_error": "Twenty donors' levels were 0.13 eV from measured ones on average, but the eight deeper than 0.1 eV were 0.3 off and the worst 1.2."}, "notes": ["Charges from +1 to −1 were calculated, in a supercell of 64 atoms whose images lie 11.3 Å apart. There, at one mean-value k-point, away from Γ, VASP relaxed eleven defect structures with PBEsol, and then, with r²SCAN, the best at each charge that the defect held. A relaxation stops, often at its first step in the second functional, once it is predicted to gain under 4 meV more in the first or 8 meV in the second, and that gain is counted. One that runs out of steps may have up to 50 meV left. The size correction (after Kumagai and Oba) uses a static permittivity of 8.9 to 9.4 by axis.", "Only the nearest neighbours are listed, so longer bonds may be left out.", "The remaining notes are on the crystal's structure and ground state.", "r²SCAN puts Cu's and Ag's filled d levels too high, so such a compound's gap is typically 0.6 to 1.1 eV too narrow, and can close."], "values": {"host_band_gap_eV": 2.06, "stable_charges": [1, -1], "transition_levels": [{"charges": "+1/-1", "above_valence_band_eV": 1.04, "below_conduction_band_eV": 1.02}]}, "structure": {"cell": {"a": 3.989, "c": 11.963}, "sites": [["Ag", "1a", 0, 0, 0], ["Al", "1d", 0, 0, 0.5], ["Al", "2f", 0.5, 0.5, 0.2622], ["As", "2g", 0, 0.5, 0.3806], ["Se", "2g", 0, 0.5, 0.8536]], "relaxed_in": "r²SCAN", "starting_structure": "a calculated one, made by putting other elements into a structure from the Materials Project or the Crystallography Open Database and relaxing it with the learned potential PET-OMat"}, "ground_state": {"method": "r²SCAN", "program": "our DFT code", "energy_above_hull_meV_per_atom": 18, "magnetic_order": "none"}, "notes_on_the_results": {"notes": ["VASP then ran HSE06 on three of the defect's structures and on the perfect cell, with the atoms held. Those are the states that were stable in r²SCAN or might become so, and the hybrid hasn't tested any other charge. The valence-band top is the perfect cell's highest level, moved by r²SCAN's step from its k-point to the true top, and the gap of 2.1 eV is HSE06's by our DFT code.", "As the Fermi level rises through the gap, the defect's charge goes from +1 to −1. (+1/−1) lies 1.04 eV above the valence-band top and 1.02 eV below the conduction-band bottom. It takes more than one electron at once (negative U), and there the charge 0 lies 0.77 eV higher.", "Counting from the valence-band top, the study from r²SCAN's energies, in the same gap, has (+1/−1) at 0.91 eV.", "At a charge of +1, it has 2 Al at 1.90 Å, where Se had 2 Al at 2.43 Å and 2 Ag at 2.65 Å (of which 2 Ag are now 4.12 to 4.17 Å away), and lies 0.9 Å off the site, and 2 Ag atoms have moved 0.8 Å away from the defect's site. At a charge of −1, it has 1 Al at 1.68 Å and 2 Ag at 2.75 Å, where Se had 2 Al at 2.43 Å and 2 Ag at 2.65 Å (of which 1 Al is now 3.30 Å away), and lies 1.1 Å off the site, and 2 Ag atoms have moved 1.4 Å off their sites."]}, "run_times": {"this_property": ["Our DFT code, r²SCAN single point (8 atoms, 50 k-points): 8 s on 4 vCPUs (AMD EPYC).", "Our DFT code, HSE06 single point with band energies (8 atoms, 50 k-points, bands at 2 k-points): 29 s on 16 vCPUs (AMD EPYC).", "Our DFT code, r²SCAN single point with band energies (8 atoms, 150 k-points, bands at 4 k-points): 11 s on 4 vCPUs (AMD EPYC).", "Our DFT code, r²SCAN DFPT Γ-point phonons, permittivity and Born charges with their ground state (8 atoms, 100 k-points, further k-points of its own for the field's response): 30 s on 16 vCPUs (AMD EPYC).", "pydefect, finite-size charge corrections, 12 runs: 2 to 3 s each on 4 vCPUs, summing to 32 s.", "Its runs, timed or not, include those on the perfect crystal, and the semilocal search for the defect's structures."]}}